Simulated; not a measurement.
{"formula": "C17H23Cl2N3O2Zn", "space_group": "P1", "property": "band gap", "method": {"name": "HSE06, without phonons or spin–orbit coupling, but for the values that name the coupling", "program": "dft", "known_error": ""}, "notes": ["HSE06's band edges were sought on its k-mesh, at points where the ground state's bands lie at or near their edges, and where its own levels pointed to a narrower gap. So a place that symmetry doesn't fix is usually taken from those bands, and is only rough.", "Coordinates of k are in the reciprocal axes of the conventional cell."], "structure": {"cell": {"a": 7.337, "b": 8.311, "c": 8.531, "alpha": 113.54, "beta": 97.68, "gamma": 101.83}, "sites": [["N", "1a", 0, 0, 0], ["N", "1a", 0.1818, 0.7454, 0.882], ["N", "1a", 0.4445, 0.8314, 0.7201], ["H", "1a", 0.0642, 0.5586, 0.4627], ["H", "1a", 0.0383, 0.277, 0.8865], ["H", "1a", 0.1127, 0.179, 0.4364], ["H", "1a", 0.1407, 0.363, 0.1897], ["H", "1a", 0.2576, 0.1487, 0.2825], ["H", "1a", 0.3016, 0.3628, 0.4609], ["H", "1a", 0.2596, 0.777, 0.3887], ["H", "1a", 0.3184, 0.3607, 0.7743], ["H", "1a", 0.3785, 0.7978, 0.2279], ["H", "1a", 0.3918, 0.6219, 0.29], ["H", "1a", 0.4467, 0.1164, 0.6123], ["H", "1a", 0.5405, 0.1308, 0.4376], ["H", "1a", 0.6046, 0.5721, 0.4543], ["H", "1a", 0.6178, 0.9846, 0.1121], ["H", "1a", 0.6934, 0.8815, 0.426], ["H", "1a", 0.6986, 0.1883, 0.6401], ["H", "1a", 0.7268, 0.9639, 0.7389], ["H", "1a", 0.8085, 0.6858, 0.6369], ["H", "1a", 0.7945, 0.0687, 0.3129], ["H", "1a", 0.8198, 0.1728, 0.0239], ["H", "1a", 0.8759, 0.3743, 0.4409], ["H", "1a", 0.8583, 0.467, 0.2877], ["H", "1a", 0.8522, 0.505, 1.004], ["Zn", "1a", 0.2451, 0.9847, 0.8477], ["C", "1a", 0.0343, 0.7036, 0.9485], ["C", "1a", 0.0546, 0.2974, 0.2548], ["C", "1a", 0.0789, 0.4108, 0.8888], ["C", "1a", 0.1878, 0.2431, 0.3645], ["C", "1a", 0.2356, 0.4556, 0.8235], ["C", "1a", 0.2805, 0.6246, 0.8205], ["C", "1a", 0.3887, 0.7644, 0.34], ["C", "1a", 0.4304, 0.6869, 0.7432], ["C", "1a", 0.5638, 0.0945, 0.5469], ["C", "1a", 0.5684, 0.896, 0.482], ["C", "1a", 0.6078, 0.851, 0.6385], ["C", "1a", 0.6568, 0.6688, 0.5936], ["C", "1a", 0.7691, 0.0124, 0.1702], ["C", "1a", 0.9042, 0.1287, 0.1065], ["C", "1a", 0.9576, 0.4316, 0.3674], ["C", "1a", 0.9475, 0.8533, 0.0181], ["C", "1a", 0.9755, 0.5355, 0.9528], ["O", "1a", 0.5518, 0.5879, 0.6916], ["O", "1a", 0.8168, 0.8383, 0.1098], ["Cl", "1a", 0.0627, 0.9698, 0.6077], ["Cl", "1a", 0.4638, 0.246, 0.0389]], "relaxed_in": "r²SCAN+rVV10", "starting_structure": "a measured one from the Crystallography Open Database"}, "values": {"band_gap_eV": 3.83, "gap_type": "indirect", "valence_top_at": "zone-boundary point k = (0.5, 0, −0.5)", "conduction_bottom_at": "Γ", "least_direct_gap_eV": 3.99, "least_direct_gap_at": "near k = (−0.23, 0.04, 0.21)", "band_gap_with_spin_orbit_eV": 3.82}, "ground_state": {"method": "r²SCAN+rVV10", "program": "dft", "energy_above_hull_meV_per_atom": 170, "band_gap_eV": 2.89, "magnetic_order": "none"}, "notes_on_the_results": {"notes": ["The gap with spin–orbit coupling is HSE06's, less the 0.01 eV that the coupling takes from the gap in r²SCAN on this structure.", "The remaining notes are on the crystal's structure and ground state.", "Its volume ends 6% smaller than in the measured structure from which it began. The calculation leaves out thermal and zero-point expansion."]}, "run_times": {"this_property": ["HSE06 single point with band energies (48 atoms, 3×3×3 k-mesh, bands at 8 k-points): 54 s on 32 vCPUs (AMD EPYC).", "r²SCAN single point, 2 runs (48 atoms): 12 s (3×3×3 k-mesh) and 26 s (96 k-points) on 16 vCPUs (AMD EPYC).", "r²SCAN single point with band energies, 3 runs (48 atoms, 3×3×3 k-mesh): from 18 s (bands at 30 k-points) to 34 s (bands at 116 k-points) on 16 vCPUs (AMD EPYC), summing to 72 s.", "r²SCAN+SOC single point with band energies (48 atoms, 3×3×3 k-mesh, with a search for the band edges over many further k-points): 91 s on 16 vCPUs (AMD EPYC).", "Together these used 82 vCPU-minutes.", "Of these, the runs added for a study of the band edges with spin–orbit coupling (methods run: r²SCAN, r²SCAN+SOC) used 54 vCPU-minutes.", "A calculation may also rest on runs that weren't added for it."]}}